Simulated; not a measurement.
{"formula": "C5H6O2S3Se", "space_group": "P2_1/c", "property": "orbital make-up of the electronic states", "method": {"name": "r²SCAN+rVV10, with Löwdin's projections of the states", "program": "our DFT code", "known_error": "In our tests on 61 crystals, our DFT code and VASP agreed within 0.05 eV on a centre and 1 point on a share nine times in ten, but another choice of orbitals often changes a share by 10 to 60% of itself, and typically moves a centre by 0.1 eV, or by 0.3 for an early metal's d and 0.7 for a metal's p."}, "notes": ["Our DFT code projects the states on free atoms' orbitals, made orthogonal by Löwdin's method, and our own script averages over energy, so counts and shares are approximate.", "A shell's centre is the mean energy of the middle 80% of its filled states, over all its element's atoms, and its marks are the means around their 10% and 90% points. Its count includes its share of the bonds, so a formally empty shell has one too.", "Energies are from the valence-band top, and states are counted down to −12 eV. A shell may have gaps between its marks, so its centre is a mean and needn't be a level. Weight in a distant band can pull a mark far out, and the centre too.", "The shares of the highest filled and the lowest empty state are means over any states that are degenerate with them. Those within 0.3 eV can differ, since a flatter band nearby can outweigh that state.", "The rest of the states lies in shells that aren't named, such as most elements' outer s, or in no orbital, as between the atoms.", "These states are calculated without spin–orbit coupling, which would split Se 4p."], "caution": "Some of these results are doubtful; see the notes after them.", "structure": {"cell": {"a": 11.843, "b": 6.595, "c": 10.544, "beta": 98.85}, "sites": [["C", "4e", 0.0946, 0.198, 0.0858], ["C", "4e", 0.1946, 0.0585, 0.1305], ["C", "4e", 0.284, 0.1082, 0.6985], ["C", "4e", 0.3041, 0.1859, 0.1391], ["C", "4e", 0.3372, 0.5811, 0.8289], ["H", "4e", 0.0131, 0.1486, 0.111], ["H", "4e", 0.0866, 0.2236, 0.9826], ["H", "4e", 0.1962, 0.5697, 0.5652], ["H", "4e", 0.3272, 0.2045, 0.0433], ["H", "4e", 0.3067, 0.1056, 0.8027], ["H", "4e", 0.3269, -0.0155, 0.6564], ["O", "4e", 0.0862, 0.0568, 0.784], ["O", "4e", 0.1067, 0.6028, 0.0749], ["Se", "4e", 0.4027, 0.7349, 0.9625], ["S", "4e", 0.1314, 0.0636, 0.6639], ["S", "4e", 0.1921, 0.5508, 0.7904], ["S", "4e", 0.4197, 0.044, 0.233]], "relaxed_in": "r²SCAN+rVV10", "starting_structure": "a measured one from the Crystallography Open Database"}, "values": {"filled_shells": {"C 2p": {"electrons_per_atom": 2.8, "centre_eV": -5.82, "lower_mark_eV": -9.3, "upper_mark_eV": -3.0}, "H 1s": {"electrons_per_atom": 0.6, "centre_eV": -6.4, "lower_mark_eV": -10.2, "upper_mark_eV": -3.4}, "O 2p": {"electrons_per_atom": 4.8, "centre_eV": -4.04, "lower_mark_eV": -7.4, "upper_mark_eV": -2.3}, "Se 4p": {"electrons_per_atom": 4.2, "centre_eV": -1.39, "lower_mark_eV": -5.0, "upper_mark_eV": 0.0}, "S 3p": {"electrons_per_atom": 3.0, "centre_eV": -4.36, "lower_mark_eV": -8.5, "upper_mark_eV": -1.1}}, "shares_within_0.3_eV_of_the_valence_band_top_percent": {"Se 4p": 82, "S 3p": 11, "C 2p": 3, "H 1s": 1, "the rest": 2}, "shares_within_0.3_eV_of_the_conduction_band_bottom_percent": {"C 2p": 45, "S 3p": 26, "Se 4p": 19, "H 1s": 1, "O 2p": 1, "the rest": 8}, "shares_of_the_highest_filled_state_percent": {"Se 4p": 83, "S 3p": 11, "C 2p": 3, "H 1s": 1, "the rest": 2}, "shares_of_the_lowest_empty_state_percent": {"C 2p": 44, "S 3p": 29, "Se 4p": 15, "H 1s": 2, "O 2p": 1, "the rest": 9}}, "ground_state": {"method": "r²SCAN+rVV10", "program": "our DFT code", "energy_above_hull_meV_per_atom": 236, "magnetic_order": "none"}, "notes_on_the_results": {"notes": ["What a shell has below the lowest energy that is counted, as in the 2s bands of N, O and F, is left out, so its count can be short. That limit may run through a band here, so the marks and centres of H 1s may depend on it.", "The remaining notes are on the crystal's structure and ground state.", "In our tests on crystals of molecules, so narrow a gap in r²SCAN+rVV10 was typically 25 to 40% narrower than HSE06's, which may itself be too narrow."]}, "run_times": {"this_property": ["Our DFT code, r²SCAN+rVV10 single point with density of states (68 atoms, 36 k-points, 270-point k-mesh for the density of states): 6.7 min on 16 vCPUs (Intel Xeon)."]}}